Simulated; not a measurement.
{"formula": "Au2In3Sn", "space_group": "R3m", "property": "relaxed structure and formation energy", "method": {"name": "r²SCAN", "program": "our DFT code", "known_error": "On alloys and other crystals with few anions or none in our tests, it missed measured formation enthalpies by 0.05 eV per atom and volumes by 1.5% on average. Its competing phases and elements may have used any of our builds. Put on one zero, their energies agreed within 0.13 meV per atom in nine of ten, but about one magnetic run in fifty ended in another state."}, "notes": ["A learned potential took the relaxation's first steps, and DFT finished it. No distortion of lower symmetry was looked for, except any that an order of spins or orbitals brings, so the crystal may be unstable against one.", "The values with spin–orbit coupling rest on a further run, with no atom moved. All the others leave it out. In our tests on six compounds, our DFT code and VASP differed by 0.01 eV per atom on average in the coupling's effect on the formation energy.", "The hull is built from a list of measured and predicted phases of these elements, in the same method. Most of those were relaxed by a learned potential and then loosely by DFT, which in a few left the potential's cell as it was.", "In our tests the cohesive energies of 22 transition metals missed by 0.4 eV per atom on average, and a compound carries its elements' errors in proportion.", "The states at the Fermi level are averaged over about 0.1 eV.", "A label such as Au1 counts that element's sites, in the structure's order.", "The formation energy is relative to fcc Au, tetragonal In and grey Sn.", "Our list of phases has no other structure of this formula, so none was compared.", "r²SCAN puts grey tin, the reference for Sn, about 0.1 eV per atom too far below white tin, the metal (against the real difference in Mehl et al., arXiv:2010.07168). So a metal's formation energy can be about 0.1 eV too high for each Sn atom, as our fit to measured intermetallics also finds, with a wide scatter. That changes its energy above the hull only where elemental Sn is a competing phase."], "values": {"formation_energy_eV_per_atom": -0.252, "energy_above_hull_meV_per_atom": 6, "cohesive_energy_eV_per_atom": 3.14, "band_gap_eV": 0.0, "states_at_fermi_level_per_eV_per_atom": 0.34, "unenhanced_sommerfeld_coefficient_mJ_per_K2_per_mol_of_atoms": 0.81, "density_g_per_cm3": 9.83, "volume_Å3_per_atom": 24.12, "magnetic_order": "none", "formation_energy_with_spin_orbit_eV_per_atom": -0.267, "band_gap_with_spin_orbit_eV": 0.0, "states_at_fermi_level_with_spin_orbit_per_eV_per_atom": 0.32, "dimensions_of_bonding": 3, "is_polar": true, "nearest_neighbours_Å": {"Au–In": 2.83, "Au–Sn": 2.86}, "neighbours": {"Au1": "7 In (1 at 2.83, 3 at 2.85 and 3 at 2.87 Å) and 1 Sn at 2.86 Å", "Au2": "3 Sn at 2.86 Å and 5 In (1 at 2.87, 3 at 2.88 and 1 at 2.91 Å)", "In1": "4 Au (1 at 2.83 and 3 at 2.88 Å), 3 In at 3.27 Å and 3 Sn at 3.34 Å", "In2": "4 Au at 2.87 Å and 6 In (3 at 3.27 and 3 at 3.29 Å)", "In3": "4 Au (3 at 2.85 and 1 at 2.91 Å), 3 In at 3.29 Å and 3 Sn at 3.33 Å", "Sn": "4 Au at 2.86 Å and 6 In (3 at 3.33 and 3 at 3.34 Å)"}, "lowest_mixture_of_other_formulas": [{"formula": "AuIn2", "space_group": "Fm-3m", "share_of_atoms": 0.75, "formation_energy_eV_per_atom": -0.312, "structure_is_from": "the Materials Project"}, {"formula": "Au2Sn3", "space_group": "Pnma", "share_of_atoms": 0.208, "formation_energy_eV_per_atom": -0.115, "structure_is_from": "our own calculations"}, {"formula": "Sn", "share_of_atoms": 0.042}], "energy_above_that_mixture_meV_per_atom": 6}, "structure": {"cell": {"a": 4.669, "c": 22.994}, "sites": [["Au", "3a", 0, 0, 0], ["Au", "3a", 0, 0, 0.5006], ["In", "3a", 0, 0, 0.1233], ["In", "3a", 0, 0, 0.3757], ["In", "3a", 0, 0, 0.6271], ["Sn", "3a", 0, 0, 0.8757]], "relaxed_in": "r²SCAN", "before_relaxation": {"source": "a calculated one, made by putting other elements into a structure from the Materials Project or the Crystallography Open Database and relaxing it with the learned potential PET-OMat", "space_group": "R3m", "cell": {"a": 4.764, "c": 23.051}, "sites": [["Au", "3a", 0, 0, 0], ["Au", "3a", 0, 0, 0.5004], ["In", "3a", 0, 0, 0.1247], ["In", "3a", 0, 0, 0.375], ["In", "3a", 0, 0, 0.6265], ["Sn", "3a", 0, 0, 0.8745]]}}, "notes_on_the_results": {"notes": ["No lower state came from starting with parallel spins."]}, "run_times": {"relaxation_and_ground_state": ["Our DFT code, r²SCAN single point, 4 runs (6 atoms): from 8 s (256 k-points, spin-polarised, light settings) to 15 s (64 k-points, spin-polarised) on 4 vCPUs, summing to 45 s.", "Our DFT code, r²SCAN single point (6 atoms, 784 k-points): 3 s on one H100 GPU.", "Our DFT code, r²SCAN relaxation (6 atoms, 256 k-points, 4 steps): 15 s on 4 vCPUs (Intel Xeon 6975P-C).", "Our DFT code, r²SCAN single point with band energies (6 atoms, 338 k-points, bands at 154 k-points): 49 s on 4 vCPUs (Intel Xeon Platinum 8259CL).", "Our DFT code, r²SCAN single point with density of states (6 atoms, 108 k-points, 864-point k-mesh for the density of states): 17 s on 4 vCPUs (Intel Xeon Platinum 8488C).", "Our DFT code, r²SCAN+SOC single point with density of states (6 atoms, 108 k-points, 864-point k-mesh for the density of states): 2.6 min on 4 vCPUs (AMD EPYC 7R43).", "Together these used 19 vCPU-minutes and 3 s of an H100."]}}